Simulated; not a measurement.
{"formula": "Y5Co2Pd", "space_group": "I4/mcm", "property": "relaxed structure and formation energy", "method": {"name": "r²SCAN", "program": "dft", "known_error": "On magnetic metals in our tests, it missed measured formation enthalpies by 0.08 eV per atom and volumes by 2% on average. Its competing phases and elements may have used any of our builds. Put on one zero, their energies agreed within 0.13 meV per atom in nine of ten, but about one magnetic run in fifty ended in another state."}, "notes": ["A learned potential took the relaxation's first steps, and DFT finished it. No distortion of lower symmetry was looked for, except any that an order of spins or orbitals brings, so the crystal may be unstable against one.", "The hull is built from a list of measured and predicted phases of these elements, in the same method. Most of those were relaxed by a learned potential and then loosely by DFT, which in a few left the potential's cell as it was.", "In our tests the cohesive energies of 22 transition metals missed by 0.4 eV per atom on average, and a compound carries its elements' errors in proportion.", "The states at the Fermi level are averaged over about 0.1 eV.", "A label such as Y1 counts that element's sites, in the structure's order.", "The formation energy is relative to hcp Y (ferromagnetic in r²SCAN, unlike the real metal; the moments lower that metal by about 40 meV per Y atom), ferromagnetic fcc Co (lower in r²SCAN than its usual form) and fcc Pd (ferromagnetic in r²SCAN, unlike the real metal; the moments lower that metal by about 10 meV per Pd atom).", "Our list of phases has no other structure of this formula, so none was compared.", "r²SCAN puts the magnetic metals Cr, Fe and Co too low in energy beside many of their compounds, so one that has been made can seem unstable, most of all where that element is among its competing phases. In our tests, the formation energies of CoSb, Co₂P, Zr₂Co, HfCo₂, FeGe, FeSi and Cr₃Si lay about 0.1 to 0.2 eV per atom above measured ones, but those of Pt's alloys with Cr or Fe (CrPt₃, FePt, FePt₃ and Fe₃Pt) lay about as far below.", "r²SCAN can give a metal moments that are too large, or that the real one lacks, and can choose the wrong order."], "caution": "Some of these results are doubtful; see the notes after them.", "structure": {"cell": {"a": 7.211, "c": 14.474}, "sites": [["Y", "4c", 0, 0, 0], ["Y", "16l", 0.1752, 0.6752, 0.1409], ["Co", "8h", 0.392, 0.892, 0], ["Pd", "4a", 0, 0, 0.25]], "relaxed_in": "r²SCAN", "before_relaxation": {"source": "a calculated one from the Alexandria database", "space_group": "I4/mcm", "cell": {"a": 7.249, "c": 14.227}, "sites": [["Y", "4c", 0, 0, 0], ["Y", "16l", 0.1748, 0.6748, 0.1393], ["Co", "8h", 0.3881, 0.8881, 0], ["Pd", "4a", 0, 0, 0.25]]}}, "values": {"formation_energy_eV_per_atom": -0.262, "energy_above_hull_meV_per_atom": 36, "cohesive_energy_eV_per_atom": 4.53, "band_gap_eV": 0.0, "states_at_fermi_level_per_eV_per_atom": 0.79, "unenhanced_sommerfeld_coefficient_mJ_per_K2_per_mol_of_atoms": 1.87, "density_g_per_cm3": 5.9, "volume_Å3_per_atom": 23.52, "magnetic_order": "antiferromagnetic", "kind_of_order_is_decided_in_this_method": true, "net_moment_μB_per_formula_unit": 0.0, "dimensions_of_bonding": 3, "is_polar": false, "nearest_neighbours_Å": {"Co–Co": 2.2, "Y–Co": 2.93, "Y–Pd": 3.09}, "neighbours": {"Y1": "4 Co at 2.93 Å, 8 Y at 3.35 Å and 2 Pd at 3.62 Å", "Y2": "3 Co (2 at 2.93 and 1 at 3.01 Å), 2 Pd at 3.09 Å and 8 Y at 3.35 to 3.76 Å", "Co": "1 Co at 2.20 Å and 8 Y (6 at 2.93 and 2 at 3.01 Å)", "Pd": "10 Y (8 at 3.09 and 2 at 3.62 Å)"}, "lowest_mixture_of_other_formulas": [{"formula": "YCo", "space_group": "R-3m", "share_of_atoms": 0.5, "formation_energy_eV_per_atom": -0.116, "structure_is_from": "the Materials Project"}, {"formula": "Y3Pd", "space_group": "Pnma", "share_of_atoms": 0.5, "formation_energy_eV_per_atom": -0.481, "structure_is_from": "the Materials Project"}], "energy_above_that_mixture_meV_per_atom": 36}, "notes_on_the_results": {"notes": ["The relaxed crystal is itself among the listed phases, one from Alexandria.", "In its magnetic order, a distortion strains the crystal by up to 0.6%, which is averaged out in the structure that is given."]}, "run_times": {"relaxation_and_ground_state": ["The learned potential PET-OMat, first guess at the structure, which DFT may not use (16 atoms): 8 s on 4 vCPUs (AMD EPYC).", "r²SCAN single point, 2 runs (16 atoms): 19 s (147 k-points, light settings) and 25 s (32 k-points, spin-polarised) on 4 vCPUs (AMD EPYC).", "r²SCAN single point, 13 runs (spin-polarised): from 14 s (16 atoms, 147 k-points, light settings) to 1.8 min (32 atoms, 128 k-points) on 16 vCPUs (AMD EPYC), summing to 8.6 min.", "r²SCAN relaxation, 2 runs (spin-polarised): 34 s (16 atoms, 5×5×5 k-mesh, 5 steps) and 2.4 min (32 atoms, 60 k-points, 7 steps) on 16 vCPUs (AMD EPYC).", "r²SCAN single point (16 atoms, 147 k-points, spin-polarised, light settings): 2.7 min on 16 vCPUs (AMD EPYC).", "r²SCAN single point with band energies (32 atoms, 128 k-points, bands at 76 k-points, spin-polarised): 2.9 min on 16 vCPUs (AMD EPYC).", "Together these used 4.6 vCPU-hours."]}}